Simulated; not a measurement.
{"formula": "Sr2CrO4", "space_group": "I4/mmm", "property": "altermagnetism and spin splitting", "method": {"name": "r²SCAN+U (U = 1 eV on Cr)", "program": "dft", "known_error": "Its classing of a given order agreed with a second analysis for all 137 antiferromagnets in our tests, so it is as sure as the calculated order and structure."}, "notes": ["In the calculated order, spins are opposed in all of the Cr–Cr pairs at 3.84 Å and in none at 5.43 Å. The real crystal's pattern can be another.", "The remaining notes are on the crystal's structure and ground state.", "A real form can lie above another if it is made at high pressure or temperature. DFT can also misrank two forms, as r²SCAN puts rutile above anatase, and hcp Co above bcc.", "r²SCAN+U can choose the wrong magnetic order, or give one to a crystal that really has none."], "structure": {"cell": {"a": 3.838, "c": 12.405}, "sites": [["Sr", "4e", 0, 0, 0.3574], ["Cr", "2a", 0, 0, 0], ["O", "4c", 0, 0.5, 0], ["O", "4e", 0, 0, 0.1553]], "relaxed_in": "r²SCAN+U (U = 1 eV on Cr)", "starting_structure": "a calculated one from the Materials Project"}, "values": {"is_altermagnet": false, "largest_spin_moment_within_a_sphere_μB": 1.67}, "ground_state": {"method": "r²SCAN+U", "program": "dft", "energy_above_hull_meV_per_atom": 8, "magnetic_order": "antiferromagnetic"}, "notes_on_the_results": {"notes": ["It isn't an altermagnet, since a translation takes one spin's atoms to the other's, which makes the two spins' bands the same at every k-point. None of the orders that were searched is one.", "The remaining notes are on the crystal's structure and ground state.", "The crystal lies 8 meV per atom above another structure of this formula, a measured one (COD 1539958) in space group Pna2_1.", "In our tests on oxides of tetravalent or pentavalent Cr, so narrow a gap in r²SCAN with a U was typically a quarter of HSE06's. So it may be several times too narrow, though the only one that we could set against measurement was too wide."]}}